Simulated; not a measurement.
{"formula": "Ca4Ru6O19", "space_group": "I23", "property": "altermagnetism and spin splitting", "method": {"name": "r²SCAN", "program": "dft", "known_error": "Its classing of a given order agreed with a second analysis for all 137 antiferromagnets in our tests, so it is as sure as the calculated order and structure."}, "notes": ["These values belong to the calculated collinear order, which may well not be the real one, and another order would have others.", "The remaining notes are on the crystal's structure and ground state.", "r²SCAN can choose the wrong magnetic order, or give one to a crystal that really has none."], "caution": "The crystal's structure or ground state is in some doubt; see the notes after the results.", "structure": {"cell": {"a": 9.072}, "sites": [["Ca", "8c", 0.1437, 0.1437, 0.1437], ["Ru", "12e", 0.165, 0.5, 0], ["O", "2a", 0, 0, 0], ["O", "12d", 0.3622, 0, 0], ["O", "24f", 0.0095, 0.2846, 0.3288]], "relaxed_in": "r²SCAN", "starting_structure": "a calculated one from the Alexandria database"}, "values": {"is_altermagnet": false, "largest_spin_moment_within_a_sphere_μB": 1.34}, "ground_state": {"method": "r²SCAN", "program": "dft", "energy_above_hull_meV_per_atom": 60, "magnetic_order": "antiferromagnetic"}, "notes_on_the_results": {"notes": ["In the calculated order, spins are opposed in all of the Ru–Ru pairs at 2.99 Å and in half at 3.39 Å. The real crystal's pattern can be another.", "It isn't an altermagnet, since a translation takes one spin's atoms to the other's, which makes the two spins' bands the same at every k-point. None of the orders that were searched is one.", "The remaining notes are on the crystal's structure and ground state.", "In its magnetic order, a distortion shifts atoms by up to 0.02 Å, which is averaged out in the structure that is given.", "Without a U, the gap in r²SCAN of a compound with moments on an open d shell can be several times too narrow.", "The ground state leaves out spin–orbit coupling, which is strong on Ru, and can change or remove the moments, and with them the order and any gap."]}}